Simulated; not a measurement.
{"material": "amorphous Zr₈₃Hf₁₇ oxide", "family": "optical oxide films and glasses", "design": {"base": "Zr", "second": "Hf", "second_percent": 17, "third": null, "third_percent": 0, "fourth": null, "fourth_percent": 0}, "nominal_atomic_percent": {"Hf": 5.67, "O": 66.67, "Zr": 27.67}, "method": "One cell of this glass, which learned potentials quenched from the melt and DFT then relaxed. One cell's values scatter about the glass's. Springs kept the hot anions from pairing. So fast a quench leaves more disorder than a real glass has, and the composition may really crystallise or unmix. VASP then calculated the cells in r²SCAN+rVV10 at one k-point, without spin. A cell counts as relaxed if no force is over 0.15 eV/Å. A learned potential proposes how the ions follow a strain or a field, and directions in which it slides are pinned. That can leave one cell's modulus a fifth too high. The moduli are Voigt's averages, an upper bound. Neighbours are counted within 1.32 times the cation's usual distance to its three nearest anions, and their means are over the cations. The mean bond length averages each kind of bond's median. The formation energy is from the elements' crystals and molecules, whose runs had their own cutoff and k-meshes, with no correction. The electrons' responses are plain r²SCAN's. The spectrum is of independent electrons on a finer mesh, with the empty bands raised by HSE06's shift. Tauc's line is fitted where α is 30,000 to 200,000 per cm, and no gap is given where it ends well below the cells' lowest transitions. The index is at 633 nm, from ε∞ in a finite field, with that spectrum's dispersion.", "check_against_measurements": {"summary": "Against measurements on dense films and bulk glasses of oxides and oxynitrides, this method's mean error, and its root-mean-square error in a change, were: density 1% low and 5% (45 cases); Young's modulus 18% low and 21% (29 cases); index 1% high and 3% (34 cases); dielectric constant κ 3% low and 37% (76 cases); Tauc gap 13% low and 23% (31 cases, and 1 with no value). Over amorphous materials of all sorts, they were 1% high and 2% for 50 bond lengths, and 1% high and 13% for 53 coordination numbers. No formation energy or thermal conductivity was compared.", "properties": {"density": {"bar": "met", "least_change_taken_as_resolved": "12%"}, "Young's modulus": {"bar": "missed, with an error in a change of 21% (23% among films), against a bar of 11% and 64% for predicting no change", "least_change_taken_as_resolved": "26%"}, "refractive index": {"bar": "missed, with an error in a change of 4.1% among films, against a bar of 3.5% and 19% for predicting no change", "least_change_taken_as_resolved": "7%"}, "dielectric constant κ": {"bar": "missed, with an error in a change of 37% (45% among films), against a bar of 15% and 90% for predicting no change", "least_change_taken_as_resolved": "57%"}, "Tauc gap": {"bar": "missed, with an error in a change of 23%, against a bar of 9% and 39% for predicting no change", "least_change_taken_as_resolved": "26%"}, "mean bond length": {"bar": "missed, with an error in a change of 2.7% among films, against a bar of 2% and 22% for predicting no change", "least_change_taken_as_resolved": "4%"}, "mean coordination number": {"bar": "missed, with an error in a change of 13% (15% among films), against a bar of 10% and 69% for predicting no change", "least_change_taken_as_resolved": "17%"}}}, "known_limit": "In the comparison with measurements, five of nine films with much La or Zr had a calculated κ of 1.6 to 1.8 times the measured one, though two of LaLuO₃ had a third too little. So a rise in κ that comes from adding either may not be real.", "atoms_in_the_cell": {"Hf": 5, "O": 66, "Zr": 28}, "density_g_per_cm3": 5.941, "youngs_modulus_gpa": 136.374, "mean_coordination": 6.394, "mean_bond_length_angstrom": 2.122, "formation_energy_ev_per_atom": -3.66, "static_dielectric_constant": 21.264, "refractive_index": 2.156, "tauc_gap_ev": 5.164, "bulk_modulus_gpa": 132.305, "shear_modulus_gpa": 51.338, "electronic_dielectric_constant": 4.493, "hse06_gap_between_levels_at_gamma_ev": 4.827, "failures": [], "structure_from_the_learned_potential": {"cubic_cell_side_angstrom": 10.78, "positions_angstrom": {"Hf": [[7.07, 9.664, 3.059], [7.157, 10.309, 10.607], [6.995, 4.846, 2.277], [1.499, 7.929, 8.207], [6.967, 5.786, 8.11]], "O": [[2.947, 3.891, 8.768], [7.31, 1.253, 9.379], [4.789, 10.219, 6.78], [6.962, 3.396, 5.434], [0.16, 4.492, 8.938], [8.787, 3.658, 9.943], [0.259, 6.604, 7.259], [4.777, 2.108, 6.434], [2.335, 0.991, 6.123], [4.662, 3.59, 0.389], [8.7, 3.548, 3.539], [0.606, 9.308, 0.887], [0.88, 6.02, 2.022], [8.812, 5.463, 1.374], [1.864, 8.48, 6.297], [8.619, 0.366, 3.804], [6.204, 9.159, 1.217], [0.547, 1.039, 3.758], [3.026, 7.258, 2.76], [3.059, 9.003, 9.009], [3.441, 9.056, 0.822], [8.193, 0.499, 1.241], [0.056, 9.279, 8.723], [7.9, 10.227, 7.621], [8.249, 6.502, 6.395], [5.717, 3.404, 3.283], [9.836, 6.007, 4.336], [3.341, 6.458, 0.387], [2.772, 3.77, 6.085], [2.876, 1.091, 1.208], [4.692, 1.566, 8.955], [0.035, 0.9, 1.165], [3.317, 9.743, 4.084], [2.814, 3.679, 1.998], [1.054, 2.616, 7.597], [10.497, 4.037, 6.17], [5.329, 6.735, 9.18], [8.588, 6.531, 9.203], [6.781, 7.901, 7.572], [1.726, 6.286, 4.923], [3.317, 1.961, 3.751], [0.671, 6.922, 10.152], [8.764, 8.876, 2.452], [5.411, 0.985, 0.573], [7.461, 9.053, 4.97], [2.187, 0.699, 9.388], [8.573, 9.157, 10.0], [4.208, 5.443, 4.209], [9.885, 1.497, 6.325], [5.886, 4.297, 9.003], [0.464, 8.783, 3.792], [10.68, 3.4, 1.272], [7.294, 3.044, 1.192], [8.235, 4.148, 7.515], [7.171, 5.777, 4.055], [5.624, 8.101, 3.492], [9.997, 1.387, 9.526], [0.94, 3.705, 3.76], [4.625, 7.712, 6.071], [9.792, 8.914, 6.369], [5.553, 9.879, 9.301], [5.775, 5.457, 6.489], [5.769, 0.673, 3.409], [2.822, 6.339, 8.185], [7.081, 0.97, 5.806], [5.88, 6.036, 1.256]], "Zr": [[3.133, 7.923, 4.778], [6.219, 2.751, 10.198], [3.816, 10.692, 10.429], [7.258, 2.012, 4.024], [4.455, 2.229, 1.995], [10.181, 4.819, 2.761], [0.852, 2.288, 5.448], [3.985, 0.506, 4.994], [9.799, 2.973, 8.104], [4.751, 8.362, 8.039], [6.526, 7.292, 5.319], [4.088, 5.208, 9.799], [1.533, 4.863, 7.373], [2.495, 5.199, 3.267], [1.4, 2.138, 2.245], [4.956, 4.005, 5.395], [8.794, 8.438, 8.167], [1.738, 7.611, 1.002], [0.043, 7.486, 5.304], [0.468, 10.69, 10.06], [4.814, 7.686, 1.631], [10.301, 10.074, 2.596], [8.803, 10.607, 5.847], [8.575, 4.711, 5.536], [9.889, 5.535, 10.295], [3.059, 2.097, 7.784], [9.191, 2.17, 0.528], [6.111, 0.661, 7.603]]}}, "structure_relaxed_by_dft": {"cubic_cell_side_angstrom": 10.797, "positions_angstrom": {"Hf": [[7.165, 9.562, 3.09], [7.039, 10.495, 0.011], [7.115, 4.873, 2.148], [1.528, 7.918, 8.353], [7.026, 5.777, 8.084]], "O": [[3.114, 3.856, 8.385], [7.246, 1.382, 9.495], [4.772, 10.242, 6.922], [6.849, 3.336, 5.167], [0.338, 4.548, 8.838], [9.0, 3.844, 9.742], [0.24, 6.629, 7.363], [4.782, 2.129, 6.762], [2.492, 1.09, 6.022], [4.354, 3.631, 0.32], [8.693, 3.552, 3.343], [0.723, 9.317, 1.006], [1.075, 5.92, 2.18], [8.95, 5.58, 1.282], [1.719, 8.596, 6.47], [8.71, 0.304, 3.844], [6.305, 9.087, 1.239], [0.689, 0.951, 3.7], [3.117, 7.209, 2.975], [3.125, 8.977, 9.087], [3.489, 9.018, 0.964], [7.883, 0.87, 1.41], [0.002, 9.167, 8.794], [7.838, 10.347, 7.721], [8.301, 6.462, 6.305], [6.086, 3.164, 2.647], [9.89, 5.982, 4.309], [3.386, 6.477, 0.387], [2.621, 3.907, 5.618], [2.741, 1.056, 1.335], [4.522, 1.395, 9.125], [10.53, 0.844, 1.189], [3.422, 9.964, 4.153], [2.722, 3.512, 2.297], [1.077, 2.607, 7.491], [10.491, 4.059, 6.134], [5.354, 6.716, 9.126], [8.612, 6.677, 9.191], [6.818, 7.904, 7.539], [1.715, 6.303, 5.2], [4.233, 2.274, 4.157], [0.765, 6.945, 10.267], [8.934, 8.925, 2.423], [5.275, 0.97, 0.661], [7.501, 9.003, 5.011], [1.981, 0.573, 9.509], [8.753, 9.677, 10.138], [4.443, 5.091, 4.024], [9.854, 1.484, 6.252], [5.85, 4.301, 8.969], [0.642, 8.659, 3.963], [10.644, 3.435, 1.106], [7.377, 3.428, 0.646], [8.167, 4.093, 7.373], [7.234, 5.783, 3.978], [5.76, 8.041, 3.489], [9.997, 1.466, 9.453], [0.741, 3.56, 3.721], [4.512, 7.784, 6.008], [9.675, 8.965, 6.488], [5.624, 9.876, 9.388], [5.827, 5.483, 6.46], [5.897, 0.398, 3.402], [2.822, 6.33, 8.194], [6.839, 0.874, 5.757], [5.934, 6.046, 1.178]], "Zr": [[2.864, 8.232, 4.841], [5.924, 2.781, 10.227], [3.676, 10.647, 10.551], [7.28, 1.916, 3.779], [4.321, 2.3, 2.066], [10.241, 4.869, 2.694], [0.842, 2.228, 5.408], [4.441, 0.521, 5.107], [9.869, 3.071, 8.018], [4.809, 8.381, 8.027], [6.476, 7.239, 5.295], [4.029, 5.259, 9.678], [1.573, 4.901, 7.187], [2.511, 5.086, 3.693], [1.16, 2.148, 2.113], [4.889, 3.874, 5.557], [8.758, 8.633, 8.351], [1.832, 7.536, 1.153], [10.664, 7.421, 5.519], [0.152, 10.601, 10.165], [4.866, 7.623, 1.706], [10.512, 10.005, 2.734], [8.662, 10.639, 5.881], [8.498, 4.667, 5.399], [9.974, 5.58, 10.193], [2.921, 1.861, 7.899], [9.065, 2.276, 0.338], [6.091, 0.69, 7.775]]}}, "run_times": ["melt and quench on the learned potential PET-MAD-S 1.6 (with VASP's single points, to correct its pressure), 6 runs (99 to 102 atoms): 4,863 to 7,827 s each on 4 vCPUs (AMD EPYC).", "r²SCAN+rVV10 relaxation in VASP, 6 runs (99 to 102 atoms): 268 to 1,756 s each on 16 vCPUs (AMD EPYC, Intel Xeon).", "r²SCAN response to a field in VASP, 4 runs (99 to 102 atoms): 1,008 to 2,651 s each on 16 vCPUs (AMD EPYC, Intel Xeon).", "r²SCAN+rVV10 force constants in VASP, 4 runs (99 to 102 atoms): 640 to 883 s each on 16 vCPUs (AMD EPYC).", "r²SCAN+rVV10 elastic constants in VASP, 6 runs (99 to 102 atoms): 757 to 1,436 s each on 16 vCPUs (AMD EPYC, Intel Xeon).", "HSE06 levels in VASP, 4 runs (99 to 102 atoms): 168 to 373 s each on 16 vCPUs (AMD EPYC, Intel Xeon).", "r²SCAN optical spectrum in VASP, 4 runs (99 to 102 atoms): 708 to 1,038 s each on 16 vCPUs (AMD EPYC)."]}